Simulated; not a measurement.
{"formula": "NaHg2IO6", "space_group": "R-3", "property": "refractive index and optical absorption", "method": {"name": "r²SCAN by independent particles, moved to HSE06's gap, without excitons, local fields, phonons or spin–orbit coupling", "program": "dft", "known_error": "In our tests on 54 crystals with direct gaps over 1.2 eV, it missed the refractive index measured below the gap by 3% on average, while Abbe numbers were about a quarter too high, and absorption near the edge was often only half the measured."}, "notes": ["If p, d or f levels of Hg and I form a band edge, spin–orbit coupling mixes them, which can brighten a weak or forbidden transition, though not one that parity forbids, and can shrink the spread between polarisations.", "The onsets share the error of HSE06's gap. In our tests on 150 semiconductors to which it gave 1 to 4 eV, HSE06 missed the measured gap by 0.3 eV on average, and was up to about 1 eV too narrow in ionic ones."], "caution": "Some of these results are doubtful; see the notes after them.", "values": {"refractive_index_at_long_wavelengths": 2.08, "electronic_permittivity": 4.33, "refractive_index_at_589_nm": 2.17, "refractive_index_at_589_nm_by_polarisation": {"across c": 2.22, "along c": 2.07}, "birefringence_at_long_wavelengths": 0.123, "birefringence_at_589_nm": 0.15, "abbe_number": null, "onset_of_direct_absorption_at_1_per_μm_eV": 3.08, "onset_above_band_gap_eV": 0.98, "onset_of_direct_absorption_at_10_per_μm_eV": 3.45, "direct_absorption_at_589_nm_per_μm": 0, "efficiency_of_an_ideal_solar_cell_0.5_μm_thick_by_direct_absorption_percent": 3.8}, "structure": {"cell": {"a": 5.659, "c": 14.117}, "sites": [["Na", "3a", 0, 0, 0], ["Hg", "6c", 0, 0, 0.2504], ["I", "3b", 0, 0, 0.5], ["O", "18f", 0.033, 0.2871, 0.5778]], "relaxed_in": "r²SCAN", "starting_structure": "a calculated one from the Alexandria database"}, "ground_state": {"method": "r²SCAN", "program": "dft", "energy_above_hull_meV_per_atom": 0, "magnetic_order": "none"}, "notes_on_the_results": {"notes": ["Every transition is moved up by 1.03 eV, which makes the least direct gap 2.10 eV, as in HSE06. That is also its band gap.", "The transition across r²SCAN's least direct gap, at Γ, is forbidden or nearly so: its Kane energy 2|p|²/m is under 0.01 eV. The first transition at that point whose mean Kane energy is 1 eV or more lies 0.98 eV higher.", "Direct absorption that is under 1 per μm, but can still matter in a thick piece, begins at the least direct gap of 2.10 eV.", "Some polarisation reaches 1 per μm at 3.07 eV, and at 3.24 eV all of them do, a spread of 0.17 eV. By axis, it is first reached at 3.07 eV across c and 3.24 eV along c.", "Up to 9 eV, the mean ε₂, smoothed by 0.1 eV, has a peak of 3.4 at 5.4 eV.", "The mean index rises by 0.0812 from 656 to 486 nm, for an Abbe number of 14.4, which doesn't count, since the crystal absorbs at or near those wavelengths.", "Sunlight (AM1.5G) offers 12.4 mA/cm² above the band gap of 2.10 eV, of which a film 500 nm thick on a mirror, with no reflection at its front, absorbs 2.3. With only the radiative loss of a perfect absorber with that gap, a film's efficiency would be 3.8%.", "Spin–orbit coupling, which is left out, narrows the least direct gap by 0.08 eV, and may move the onsets by as much.", "The remaining notes are on the crystal's structure and ground state.", "At its size, the gap in r²SCAN is typically 20 to 40% too narrow, by our tests, and can be under half the real one."]}, "run_times": {"this_property": ["HSE06 single point with band energies (10 atoms, 5×5×5 k-mesh, bands at 3 k-points): 23 s on 16 vCPUs (Intel Xeon).", "r²SCAN single point with independent-particle optics (10 atoms, 5×5×5 k-mesh, 81 bands, k·p interpolation between the k-points): 45 s on 4 vCPUs (Intel Xeon).", "r²SCAN single point with independent-particle optics (10 atoms, 5×5×5 k-mesh, 1 k-point for the optics, 14 empty bands): 14 s on 4 vCPUs (Intel Xeon).", "Together these used 10 vCPU-minutes."]}}